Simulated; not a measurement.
{"formula": "W2SeS3", "space_group": "Pm", "property": "infrared spectrum", "method": {"name": "r²SCAN+rVV10, from the harmonic vibrations at Γ and the Born charges, with the response to a field in r²SCAN", "program": "dft", "known_error": "In our tests of r²SCAN on 200 measured infrared and Raman lines of 41 crystals, half of the frequencies were within 1.6% and nine in ten within 7%, soft ones worst, but no intensity was compared with a measurement."}, "notes": ["By symmetry, the optical modes are 10A′ + 5A″, seen in both Raman and infrared spectra.", "Only a few kinds of bond are examined in naming a mode's motion, so it may also stretch others.", "The lines are at their harmonic, transverse frequencies. Stability away from Γ wasn't calculated. Intensities are areas, averaged over directions and for a mole of the formula as it's written. A relative one has the largest as 100. Brackets give the direction of the field that is absorbed. Only the main shares of the kinetic energy are given.", "The values leave out spin–orbit coupling.", "The remaining notes are on the crystal's structure and ground state.", "The gap in r²SCAN+rVV10 is typically 20 to 30% too narrow, by our tests.", "With spin–orbit coupling a gap in r²SCAN+rVV10 is usually too narrow, so it needn't be nearer the real one than the gap without."], "caution": "The crystal's structure or ground state is in some doubt; see the notes after the results.", "values": {"infrared_active_lines": 15, "strongest_line_cm-1": 367, "its_intensity_km_per_mol": 8.02, "total_intensity_km_per_mol": 30.2, "highest_polar_longitudinal_frequency_cm-1": 429, "lines": [{"frequency_cm-1": 124, "symmetry": "A″ (∥ b)", "relative_intensity": 0, "raman_active": true, "kinetic_energy": "W 68%, Se 17%"}, {"frequency_cm-1": 142, "symmetry": "A′ (⊥ b)", "relative_intensity": 2, "raman_active": true, "kinetic_energy": "W 75%"}, {"frequency_cm-1": 164, "symmetry": "A′ (⊥ b)", "relative_intensity": 4, "raman_active": true, "kinetic_energy": "W 83%"}, {"frequency_cm-1": 212, "symmetry": "A″ (∥ b)", "relative_intensity": 60, "raman_active": true, "kinetic_energy": "Se 66%, W 22%", "motion": "stretches W–Se"}, {"frequency_cm-1": 220, "symmetry": "A′ (⊥ b)", "relative_intensity": 38, "raman_active": true, "kinetic_energy": "Se 69%, W 18%", "motion": "stretches W–Se"}, {"frequency_cm-1": 264, "symmetry": "A′ (⊥ b)", "relative_intensity": 17, "raman_active": true, "kinetic_energy": "Se 69%, W 21%", "motion": "stretches W–Se"}, {"frequency_cm-1": 309, "symmetry": "A″ (∥ b)", "relative_intensity": 0, "raman_active": true, "kinetic_energy": "S 97%", "motion": "stretches W–S"}, {"frequency_cm-1": 324, "symmetry": "A′ (⊥ b)", "relative_intensity": 10, "raman_active": true, "kinetic_energy": "S 83%", "motion": "stretches W–S"}, {"frequency_cm-1": 335, "symmetry": "A″ (∥ b)", "relative_intensity": 12, "raman_active": true, "kinetic_energy": "S 83%, W 16%", "motion": "stretches W–S"}, {"frequency_cm-1": 350, "symmetry": "A″ (∥ b)", "relative_intensity": 73, "raman_active": true, "kinetic_energy": "S 76%, W 24%", "motion": "stretches W–S"}, {"frequency_cm-1": 363, "symmetry": "A′ (⊥ b)", "relative_intensity": 13, "raman_active": true, "kinetic_energy": "S 91%", "motion": "stretches W–S"}, {"frequency_cm-1": 367, "symmetry": "A′ (⊥ b)", "relative_intensity": 100, "raman_active": true, "kinetic_energy": "S 85%", "motion": "stretches W–S"}, {"frequency_cm-1": 376, "symmetry": "A′ (⊥ b)", "relative_intensity": 3, "raman_active": true, "kinetic_energy": "S 90%", "motion": "stretches W–S"}, {"frequency_cm-1": 413, "symmetry": "A′ (⊥ b)", "relative_intensity": 9, "raman_active": true, "kinetic_energy": "S 92%", "motion": "stretches W–S"}, {"frequency_cm-1": 429, "symmetry": "A′ (⊥ b)", "relative_intensity": 33, "raman_active": true, "kinetic_energy": "S 81%, W 18%", "motion": "stretches W–S"}]}, "structure": {"cell": {"a": 5.544, "b": 3.204, "c": 7.343, "beta": 120.31}, "sites": [["W", "1a", 0, 0, 0], ["W", "1b", 0.4943, 0.5, 0.9994], ["Se", "1a", 0.8442, 0, 0.2696], ["S", "1a", 0.5032, 0, 0.758], ["S", "1b", -0.0016, 0.5, 0.7539], ["S", "1b", 0.3274, 0.5, 0.2443]], "relaxed_in": "r²SCAN+rVV10", "starting_structure": "a calculated one from the Open Quantum Materials Database"}, "ground_state": {"method": "r²SCAN+rVV10", "program": "dft", "energy_above_hull_meV_per_atom": 3, "magnetic_order": "none"}, "notes_on_the_results": {"notes": ["The Born charges, as means over directions and each element's atoms, are −0.52 for W, 0.46 for Se and 0.19 for S.", "The remaining notes are on the crystal's structure and ground state.", "The crystal's relaxation moved far from the starting structure."]}, "run_times": {"this_property": ["r²SCAN+rVV10 finite-difference Γ-point phonons with their ground state (6 atoms, 140 k-points): 40 s on 16 vCPUs (AMD EPYC).", "r²SCAN DFPT permittivity and Born charges with their ground state (6 atoms, 140 k-points, further k-points of its own for the field's response): 21 s on 16 vCPUs (AMD EPYC).", "Together these used 16 vCPU-minutes."]}}